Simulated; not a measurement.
{"material": "amorphous Ti₆₇Nb₁₇Ga₉Zr₇ oxide", "family": "optical oxide films and glasses", "design": {"base": "Ti", "second": "Nb", "second_percent": 17, "third": "Ga", "third_percent": 9, "fourth": "Zr", "fourth_percent": 7}, "nominal_atomic_percent": {"Ga": 2.96, "Nb": 5.59, "O": 67.11, "Ti": 22.04, "Zr": 2.3}, "method": "One cell of this glass, which learned potentials quenched from the melt and DFT then relaxed. One cell's values scatter about the glass's. Springs kept the hot anions from pairing. So fast a quench leaves more disorder than a real glass has, and the composition may really crystallise or unmix. VASP then calculated the cells in r²SCAN+rVV10 at one k-point, without spin. A cell counts as relaxed if no force is over 0.15 eV/Å. A learned potential proposes how the ions follow a strain or a field, and directions in which it slides are pinned. That can leave one cell's modulus a fifth too high. The moduli are Voigt's averages, an upper bound. Neighbours are counted within 1.32 times the cation's usual distance to its three nearest anions, and their means are over the cations. The mean bond length averages each kind of bond's median. The formation energy is from the elements' crystals and molecules, whose runs had their own cutoff and k-meshes, with no correction. The electrons' responses are plain r²SCAN's. The spectrum is of independent electrons on a finer mesh, with the empty bands raised by HSE06's shift. Tauc's line is fitted where α is 30,000 to 200,000 per cm, and no gap is given where it ends well below the cells' lowest transitions. The index is at 633 nm, from ε∞ in a finite field, with that spectrum's dispersion.", "check_against_measurements": {"summary": "Against measurements on dense films and bulk glasses of oxides and oxynitrides, this method's mean error, and its root-mean-square error in a change, were: density 1% low and 5% (45 cases); Young's modulus 18% low and 21% (29 cases); index 1% high and 3% (34 cases); dielectric constant κ 3% low and 37% (76 cases); Tauc gap 13% low and 23% (31 cases, and 1 with no value). Over amorphous materials of all sorts, they were 1% high and 2% for 50 bond lengths, and 1% high and 13% for 53 coordination numbers. No formation energy or thermal conductivity was compared.", "properties": {"density": {"bar": "met", "least_change_taken_as_resolved": "12%"}, "Young's modulus": {"bar": "missed, with an error in a change of 21% (23% among films), against a bar of 11% and 64% for predicting no change", "least_change_taken_as_resolved": "26%"}, "refractive index": {"bar": "missed, with an error in a change of 4.1% among films, against a bar of 3.5% and 19% for predicting no change", "least_change_taken_as_resolved": "7%"}, "dielectric constant κ": {"bar": "missed, with an error in a change of 37% (45% among films), against a bar of 15% and 90% for predicting no change", "least_change_taken_as_resolved": "57%"}, "Tauc gap": {"bar": "missed, with an error in a change of 23%, against a bar of 9% and 39% for predicting no change", "least_change_taken_as_resolved": "26%"}, "mean bond length": {"bar": "missed, with an error in a change of 2.7% among films, against a bar of 2% and 22% for predicting no change", "least_change_taken_as_resolved": "4%"}, "mean coordination number": {"bar": "missed, with an error in a change of 13% (15% among films), against a bar of 10% and 69% for predicting no change", "least_change_taken_as_resolved": "17%"}}}, "atoms_in_the_cell": {"Ga": 3, "Nb": 5, "O": 67, "Ti": 22, "Zr": 3}, "density_g_per_cm3": 4.317, "youngs_modulus_gpa": 119.693, "mean_coordination": 5.636, "mean_bond_length_angstrom": 1.954, "formation_energy_ev_per_atom": -3.164, "static_dielectric_constant": 25.415, "refractive_index": 2.334, "tauc_gap_ev": 4.129, "bulk_modulus_gpa": 104.346, "shear_modulus_gpa": 45.726, "electronic_dielectric_constant": 5.15, "hse06_gap_between_levels_at_gamma_ev": 4.148, "failures": [], "structure_from_the_learned_potential": {"cubic_cell_side_angstrom": 10.575, "positions_angstrom": {"Ga": [[1.742, 10.514, 9.459], [4.023, 8.77, 7.502], [10.055, 8.338, 4.134]], "Nb": [[9.133, 7.021, 9.041], [9.967, 8.812, 1.005], [7.76, 3.716, 2.935], [2.089, 7.305, 5.308], [8.872, 1.81, 0.233]], "O": [[6.432, 7.072, 6.087], [0.451, 10.409, 8.026], [1.456, 9.344, 0.273], [6.415, 4.336, 1.323], [6.351, 7.391, 2.513], [0.877, 4.859, 2.279], [4.815, 7.205, 8.194], [8.005, 8.444, 8.149], [5.0, 9.271, 9.848], [7.628, 3.02, 9.865], [9.589, 0.074, 0.881], [5.201, 9.097, 3.838], [9.836, 8.881, 9.584], [5.9, 4.359, 8.552], [4.13, 4.063, 0.266], [1.925, 1.958, 6.932], [8.733, 5.177, 1.778], [1.943, 1.629, 10.22], [1.793, 5.429, 5.524], [1.627, 0.682, 4.448], [3.211, 4.897, 7.704], [9.268, 0.631, 3.838], [0.748, 8.906, 5.427], [10.227, 3.01, 0.635], [4.311, 1.327, 4.442], [5.954, 6.387, 10.543], [6.563, 4.464, 6.121], [0.501, 6.776, 4.093], [1.343, 3.268, 4.69], [3.479, 9.627, 5.767], [3.254, 10.54, 2.114], [9.731, 1.536, 9.003], [8.923, 5.215, 9.759], [7.671, 0.247, 9.69], [7.349, 5.38, 3.839], [8.248, 7.626, 0.423], [2.743, 8.092, 3.568], [7.671, 2.67, 4.63], [6.224, 1.333, 6.043], [8.506, 10.39, 6.804], [9.693, 3.393, 3.422], [6.498, 10.201, 1.628], [2.408, 7.587, 7.137], [8.651, 7.745, 5.292], [0.608, 8.847, 2.493], [2.876, 6.9, 9.915], [0.027, 6.884, 0.333], [1.081, 1.757, 2.303], [4.062, 6.761, 5.18], [0.105, 6.778, 8.133], [0.786, 4.043, 7.601], [8.783, 8.646, 2.727], [9.557, 5.087, 5.341], [1.352, 4.487, 10.311], [5.299, 1.682, 10.264], [4.153, 3.762, 5.772], [5.693, 9.493, 6.857], [2.984, 10.16, 8.165], [5.727, 3.271, 3.377], [10.108, 1.615, 5.88], [7.842, 2.146, 1.777], [8.17, 5.978, 7.593], [4.123, 5.639, 2.793], [3.179, 2.876, 2.226], [8.752, 3.199, 7.359], [7.178, 9.992, 4.727], [3.956, 7.962, 1.44]], "Ti": [[2.867, 1.307, 3.229], [6.018, 0.04, 10.465], [7.962, 5.881, 5.51], [0.104, 1.844, 3.897], [7.225, 6.334, 1.256], [0.387, 4.867, 4.172], [4.578, 4.118, 2.092], [6.955, 9.155, 2.971], [2.452, 8.965, 1.828], [10.416, 5.129, 0.851], [8.269, 1.018, 5.317], [5.709, 3.478, 10.16], [7.841, 4.314, 8.374], [4.561, 7.464, 10.119], [9.111, 10.237, 8.511], [10.453, 2.468, 7.509], [4.451, 7.37, 3.329], [7.341, 8.638, 6.425], [2.325, 3.678, 6.36], [1.7, 2.887, 0.821], [5.745, 2.892, 5.22], [5.165, 10.394, 5.236]], "Zr": [[1.764, 5.779, 8.76], [4.98, 5.609, 6.802], [1.707, 10.507, 6.385]]}}, "structure_relaxed_by_dft": {"cubic_cell_side_angstrom": 10.573, "positions_angstrom": {"Ga": [[1.718, 10.518, 9.452], [4.022, 8.758, 7.507], [10.06, 8.352, 4.126]], "Nb": [[9.114, 7.019, 9.035], [9.958, 8.799, 1.005], [7.77, 3.709, 2.934], [2.086, 7.309, 5.307], [8.869, 1.812, 0.255]], "O": [[6.439, 7.065, 6.079], [0.431, 10.477, 8.003], [1.442, 9.347, 0.277], [6.427, 4.355, 1.328], [6.349, 7.407, 2.511], [0.881, 4.833, 2.295], [4.83, 7.197, 8.203], [7.996, 8.43, 8.144], [4.981, 9.277, 9.841], [7.628, 3.018, 9.865], [9.567, 0.072, 0.872], [5.195, 9.094, 3.842], [9.845, 8.879, 9.568], [5.916, 4.373, 8.544], [4.156, 4.104, 0.256], [1.932, 1.955, 6.913], [8.741, 5.175, 1.777], [1.929, 1.634, 10.215], [1.791, 5.426, 5.526], [1.64, 0.677, 4.43], [3.212, 4.888, 7.695], [9.274, 0.614, 3.853], [0.751, 8.896, 5.442], [10.215, 3.016, 0.655], [4.333, 1.32, 4.421], [5.965, 6.406, 10.547], [6.56, 4.46, 6.103], [0.504, 6.778, 4.086], [1.341, 3.264, 4.693], [3.476, 9.621, 5.762], [3.264, 10.537, 2.094], [9.704, 1.536, 9.029], [8.917, 5.213, 9.758], [7.648, 0.242, 9.683], [7.357, 5.389, 3.821], [8.261, 7.621, 0.414], [2.739, 8.089, 3.566], [7.666, 2.659, 4.631], [6.22, 1.329, 6.064], [8.487, 10.383, 6.808], [9.683, 3.377, 3.433], [6.5, 10.205, 1.622], [2.423, 7.559, 7.139], [8.649, 7.748, 5.278], [0.597, 8.871, 2.507], [2.872, 6.894, 9.918], [0.045, 6.896, 0.375], [1.087, 1.754, 2.305], [4.062, 6.756, 5.17], [0.105, 6.787, 8.152], [0.786, 4.02, 7.614], [8.771, 8.635, 2.713], [9.557, 5.083, 5.35], [1.348, 4.487, 10.319], [5.292, 1.691, 10.277], [4.15, 3.759, 5.759], [5.692, 9.482, 6.855], [2.957, 10.14, 8.16], [5.733, 3.278, 3.373], [10.113, 1.609, 5.873], [7.802, 2.144, 1.78], [8.178, 5.963, 7.579], [4.126, 5.64, 2.786], [3.189, 2.873, 2.201], [8.767, 3.168, 7.36], [7.163, 10.006, 4.724], [3.95, 7.964, 1.443]], "Ti": [[2.879, 1.306, 3.206], [6.001, 0.046, 10.463], [7.957, 5.884, 5.495], [0.11, 1.835, 3.905], [7.22, 6.327, 1.269], [0.386, 4.871, 4.185], [4.59, 4.123, 2.084], [6.948, 9.165, 2.974], [2.441, 8.963, 1.828], [10.423, 5.138, 0.865], [8.274, 1.023, 5.336], [5.721, 3.486, 10.149], [7.863, 4.3, 8.366], [4.556, 7.468, 10.119], [9.089, 10.229, 8.526], [10.478, 2.428, 7.526], [4.451, 7.373, 3.326], [7.338, 8.643, 6.417], [2.332, 3.679, 6.35], [1.685, 2.888, 0.827], [5.741, 2.885, 5.222], [5.168, 10.4, 5.236]], "Zr": [[1.767, 5.77, 8.753], [4.982, 5.61, 6.795], [1.716, 10.513, 6.369]]}}, "run_times": ["melt and quench on the learned potential PET-MAD-S 1.6 (with VASP's single points, to correct its pressure), 6 runs (97 to 103 atoms): 7,315 to 8,026 s each on 4 vCPUs (AMD EPYC).", "r²SCAN+rVV10 relaxation in VASP, 6 runs (97 to 103 atoms): 675 to 5,627 s each on 16 vCPUs (AMD EPYC).", "r²SCAN response to a field in VASP, 4 runs (97 to 103 atoms): 2,006 to 3,313 s each on 16 vCPUs (AMD EPYC).", "r²SCAN+rVV10 force constants in VASP, 4 runs (97 to 103 atoms): 1,506 to 2,871 s each on 16 vCPUs (AMD EPYC).", "r²SCAN+rVV10 elastic constants in VASP, 6 runs (97 to 103 atoms): 2,056 to 5,303 s each on 16 vCPUs (AMD EPYC, Intel Xeon).", "HSE06 levels in VASP, 4 runs (97 to 103 atoms): 204 to 342 s each on 16 vCPUs (AMD EPYC).", "r²SCAN optical spectrum in VASP, 4 runs (97 to 103 atoms): 689 to 1,180 s each on 16 vCPUs (AMD EPYC)."]}